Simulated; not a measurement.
{"formula": "YMg5Rh6", "space_group": "Cmmm", "property": "surface energy and work function", "of": {"face": "(0 1 0)", "termination": "Mg2Rh2, with YMgRh2 at 2.26 Å beneath it as cut"}, "method": {"name": "r²SCAN on a slab", "program": "dft", "known_error": "In our r²SCAN tests, work functions were 0.2 eV too low on average and up to 0.7 (37 faces of 16 crystals), and five elements' mean surface energies within 21% of measurement; compounds' are untested."}, "notes": ["The surface stress is rough: in our test on one face of a metal, it went from 0.8 to 1.9 N/m with the mesh and the thickness.", "The cut breaks 28.5 Mg–Rh (2.67 to 2.68 Å), 14.2 Mg–Mg (3.07 to 3.14 Å) and 14.2 Rh–Rh (3.08 Å) bonds per nm², for the two new faces together.", "The slab is bare and stoichiometric. A learned potential (PET-OMat) chose its cut and starting positions, from which r²SCAN relaxed it. A reconstruction may have been missed, and no other thickness was tried."], "values": {"surface_energy_J_per_m2": 1.67, "work_function_eV": 4.25, "tensile_surface_stress_averaged_over_directions_N_per_m": 1.2, "outer_atoms_move_out_from_slab_middle_A": {"Mg": 0.06, "Rh": -0.13}}, "structure": {"cell": {"a": 4.447, "b": 13.326, "c": 6.322}, "sites": [["Y", "2a", 0, 0, 0], ["Mg", "2d", 0, 0, 0.5], ["Mg", "4i", 0, 0.3294, 0], ["Mg", "4j", 0, 0.3334, 0.5], ["Rh", "4l", 0, 0.5, 0.2623], ["Rh", "8n", 0, 0.1698, 0.2569]], "relaxed_in": "r²SCAN", "starting_structure": "a calculated one from the Alexandria database", "slab": {"atoms": 24, "thickness_A": 13.3, "surface_cell": {"a": 4.45, "b": 6.32, "gamma": 90.0}}}, "ground_state": {"method": "r²SCAN", "program": "dft", "energy_above_hull_meV_per_atom": 1, "magnetic_order": "none"}, "notes_on_the_results": {"notes": ["Another cut of this face gives 1.62 J/m², as the mean of its two sides."]}, "run_times": {"this_property": ["The learned potential PET-OMat, first guess at the structure, which DFT may not use (12 atoms): 11 s on 4 vCPUs (AMD EPYC).", "The learned potential PET-OMat, screening and relaxations of candidate slabs, 3 runs (at most 112 atoms): from 30 s (1 face) to 4.9 min (14 faces) on 16 vCPUs (AMD EPYC), summing to 6.3 min.", "r²SCAN relaxation in a fixed cell, 5 runs (cell with vacuum): from 28 s (24 atoms, 54 k-points, 4 steps) to 74 s (48 atoms, 27 k-points, 4 steps) on 16 vCPUs (Intel Xeon), summing to 4.3 min.", "r²SCAN single point, 9 runs: from 24 s (12 atoms, 1,144 k-points) to 2.9 min (48 atoms, 65 k-points, cell with vacuum) on 16 vCPUs (Intel Xeon), summing to 10 min.", "Together these used 5.6 vCPU-hours.", "These runs were for 5 cuts of its faces together."]}}